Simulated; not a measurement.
{"formula": "TiAl5", "space_group": "P6_322", "property": "magnetic ground state among collinear orders", "method": {"name": "r²SCAN", "program": "dft", "known_error": "On metals with no moment on V to Ni or in an f shell in our tests, it told rightly whether a magnet has a net moment or is an antiferromagnet in 4 of 7, gave moments to 7 of 18 that have no magnetic order, and made weak magnets' moments several times too large. Its competing phases and elements may have used any of our builds. Put on one zero, their energies agreed within 0.13 meV per atom in nine of ten, but about one magnetic run in fifty ended in another state."}, "notes": ["The moments are spins alone, and a site's is that within a sphere whose radius is about 0.4 of its atom's shortest bond.", "A label such as Al1 counts that element's sites, in the structure's order.", "r²SCAN can give a metal moments that are too large, or that the real one lacks, and can choose the wrong order."], "caution": "Some of these results are doubtful; see the notes after them.", "values": {"magnetic_order": "ferromagnetic", "kind_of_order_is_decided_in_this_method": true, "net_moment_μB_per_formula_unit": 1.38, "magnetisation_T": 0.17, "site_moments_μB": {"Ti": 0.86, "Al1": 0.05, "Al2": 0.06}, "spin_polarisation_at_fermi_level_percent": -44, "list_of_orders": [{"order": "parallel spins", "energy_meV_per_magnetic_atom": 0}, {"order": "spins opposed in none of the Ti–Ti pairs at 4.93 Å and half at 5.37 Å", "energy_meV_per_magnetic_atom": 20}, {"order": "spins opposed in none of the Ti–Ti pairs at 4.93 Å and all at 5.37 Å (0.6 μB on Ti)", "energy_meV_per_magnetic_atom": 45}, {"order": "spins opposed in 2/3 of the Ti–Ti pairs at 4.93 Å and 1/3 at 5.37 Å (0.4 μB on Ti)", "energy_meV_per_magnetic_atom": 63}]}, "structure": {"cell": {"a": 4.923, "c": 9.121}, "sites": [["Ti", "2c", "1/3", "2/3", 0.25], ["Al", "2b", 0, 0, 0.25], ["Al", "2d", "1/3", "2/3", 0.75], ["Al", "6g", 0.666, 0, 0]], "relaxed_in": "r²SCAN", "starting_structure": "a calculated one from the Alexandria database"}, "ground_state": {"method": "r²SCAN", "program": "dft", "energy_above_hull_meV_per_atom": 89}, "notes_on_the_results": {"notes": ["By their coarse meshes of k-points, the list's energies can be several meV off.", "The polarisation is averaged over about 0.1 eV, and is negative since it favours the minority spin.", "This is the lowest state found from seven collinear starts. The list's distances and energies, per Ti, are from rougher runs with fewer k-points, on the structure relaxed from parallel spins. With the two compared states relaxed and with the full k-points, the best other state lies 18.7 meV per Ti higher. The list leaves out further states, from +66 up."]}}